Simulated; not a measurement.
{"title": "The residual resistivity of amorphous Ru60Ta15N25", "composition, at.%": {"Ru": 60.0, "Ta": 15.0, "N": 25.0}, "series": ["The residual resistivity of amorphous Ru–Ta–N with Ru:Ta about 4:1", "The residual resistivity of amorphous Ru–Ta–N with about 25 at.% N"], "method": "The Kubo–Greenwood formula, summed by our own script on the levels and velocities of plane-wave PAW DFT in VASP 6.6.1, in r²SCAN, PBEsol and LDA, all on structures that PBEsol relaxed at 520 eV on 2×2×2 k-points. Each method has one self-consistent run on each cell, on 8 other inequivalent k-points, at 400 eV, with a Gaussian smearing of 0.1 eV and the PBE PAW datasets N, Ru and Ta. The runs have no spin, and no moments were tried. A periodic cell conducts perfectly by itself, so each one's conductivity, as a mean over directions, was summed with an added scattering rate η of 0.1 to 0.5 eV (a Lorentzian's half width), and fitted to 1/(ρ + aη) + cη. The result is the cells' mean ρ, and the extrapolation is our own. The atoms are at rest, so it leaves out phonons, as well as grain boundaries, surfaces, spin–orbit coupling and localisation beyond the cell.", "structures found by": "Three glasses of 140 atoms in a cube were quenched on the learned potential PET-MAD-XS, which has no spin, with every mass set to 40 u. Each random packing was held at 4200 K for 4 ps, cooled to 1260 K at a fixed volume, in 20 ps, and then further at zero pressure. The learned potential PET-MAD relaxed its atoms, and PBEsol then relaxed those and its volume. That is a far faster quench than any real one, and a deposited film may be less dense, differently ordered, partly crystalline or of several phases.", "our tests": "We haven't tested the size of the glass's cell, or the speed of its quench.", "lab check": "This method missed its lab check on glasses. r²SCAN (or PBEsol, for one with moments) was off by a factor of 1.5 on average, where our limit for passing is 1.35, against the measured resistivities of 14 amorphous alloys of transition metals with Si, Al or N. It was too low for 12 of them, and sevenfold too low for the richest in Si. It also put two of Ti with Si in the wrong order, among three pairs that differ only in composition. All were of two elements, only one had N, and none had Cu, Ru, Rh, Ir, B, C, O or two transition metals.", "doubts": ["Some of these results are doubtful; see the notes after them."], "results": {"r²SCAN": {"the residual resistivity, in µΩ·cm": 155, "the same from each cell alone, µΩ·cm": [158, 150, 157], "the same from η of 0.2 to 0.6 eV, µΩ·cm": 153, "states at the Fermi level, per eV and atom": 0.67}, "PBEsol": {"the residual resistivity, in µΩ·cm": 148, "the same from each cell alone, µΩ·cm": [151, 143, 149], "the same from η of 0.2 to 0.6 eV, µΩ·cm": 146, "states at the Fermi level, per eV and atom": 0.72}, "LDA": {"the residual resistivity, in µΩ·cm": 147, "the same from each cell alone, µΩ·cm": [150, 142, 148], "the same from η of 0.2 to 0.6 eV, µΩ·cm": 145, "states at the Fermi level, per eV and atom": 0.72}}, "the methods' range, as % of their mean": 5, "each element's rough share of the states at the Fermi level within the atoms' spheres, in r²SCAN, %": {"Ru": 88, "Ta": 9, "N": 4}, "the relaxed cells, in PBEsol": {"density, g/cm³": 12.0, "shortest and typical distance from an atom of the first element to the nearest of the second, Å": {"Ta–Ta": [2.94, 3.15], "Ta–N": [1.94, 2.04], "Ta–Ru": [2.51, 2.65], "N–N": [2.43, 2.67], "N–Ru": [1.9, 2.0], "Ru–Ru": [2.38, 2.52]}}, "the first cell": {"vectors, Å": [[12.092, 0.0, 0.0], [0.0, 12.092, 0.0], [0.0, 0.0, 12.092]], "atoms, Å": [["N", 2.75, 9.99, 5.63], ["N", 0.76, 6.79, 8.74], ["N", 3.91, 6.03, 7.99], ["N", 2.95, 7.42, 5.92], ["N", 4.69, 4.47, 10.51], ["N", 6.45, 10.75, 6.97], ["N", 10.76, 8.92, 6.55], ["N", 8.05, 3.79, 5.84], ["N", 3.79, 8.8, 7.98], ["N", 0.81, 6.66, 4.01], ["N", 11.98, 9.92, 4.19], ["N", 1.49, 9.38, 9.29], ["N", 10.43, 11.54, 5.41], ["N", 4.67, 7.91, 10.52], ["N", 11.03, 4.84, 3.2], ["N", 5.2, 9.18, 0.65], ["N", 7.5, 1.05, 7.38], ["N", 5.64, 3.85, 7.33], ["N", 5.54, 6.27, 0.59], ["N", 4.48, 5.34, 5.13], ["N", 2.45, 6.75, 10.89], ["N", 11.18, 5.39, 6.04], ["N", 2.06, 4.45, 7.94], ["N", 8.28, 8.66, 5.53], ["N", 11.78, 3.01, 5.68], ["N", 8.55, 6.33, 6.87], ["N", 4.97, 11.47, 2.56], ["N", 5.28, 11.94, 11.64], ["N", 6.74, 5.99, 8.93], ["N", 7.84, 11.18, 4.68], ["N", 9.89, 7.53, 3.44], ["N", 8.25, 3.53, 8.52], ["N", 5.88, 7.34, 6.51], ["N", 1.61, 3.98, 10.53], ["N", 10.78, 4.01, 8.4], ["Ru", 8.59, 1.46, 2.05], ["Ru", 4.64, 4.29, 3.47], ["Ru", 10.39, 6.96, 6.77], ["Ru", 6.34, 6.69, 10.88], ["Ru", 9.62, 3.65, 10.05], ["Ru", 8.26, 1.61, 9.14], ["Ru", 8.48, 2.34, 4.43], ["Ru", 1.1, 5.49, 11.78], ["Ru", 3.5, 1.51, 7.22], ["Ru", 1.13, 0.48, 7.86], ["Ru", 4.08, 1.93, 4.79], ["Ru", 11.17, 5.83, 9.16], ["Ru", 3.33, 0.15, 9.38], ["Ru", 10.69, 5.47, 11.66], ["Ru", 10.67, 2.83, 3.01], ["Ru", 11.87, 8.18, 3.16], ["Ru", 9.98, 3.21, 0.59], ["Ru", 7.12, 8.94, 7.09], ["Ru", 3.28, 3.1, 11.35], ["Ru", 1.59, 2.1, 1.15], ["Ru", 8.4, 10.85, 2.79], ["Ru", 5.13, 10.32, 8.32], ["Ru", 10.33, 0.08, 8.19], ["Ru", 0.13, 3.01, 11.4], ["Ru", 11.96, 10.62, 9.29], ["Ru", 7.18, 9.71, 0.54], ["Ru", 1.52, 10.53, 3.27], ["Ru", 9.59, 9.25, 8.1], ["Ru", 0.26, 4.23, 7.2], ["Ru", 11.36, 1.11, 6.01], ["Ru", 11.37, 7.52, 0.65], ["Ru", 3.63, 10.37, 1.3], ["Ru", 6.3, 0.04, 4.08], ["Ru", 4.67, 2.97, 8.98], ["Ru", 1.27, 11.67, 1.08], ["Ru", 8.18, 4.96, 11.84], ["Ru", 7.81, 2.21, 11.72], ["Ru", 5.73, 6.73, 4.47], ["Ru", 4.26, 2.36, 1.54], ["Ru", 8.84, 11.78, 0.41], ["Ru", 9.76, 4.49, 4.85], ["Ru", 1.93, 6.35, 7.21], ["Ru", 6.23, 2.34, 3.15], ["Ru", 1.58, 2.35, 5.72], ["Ru", 7.5, 9.11, 9.96], ["Ru", 2.97, 8.43, 2.96], ["Ru", 1.49, 6.54, 2.09], ["Ru", 4.2, 6.41, 2.07], ["Ru", 8.5, 7.41, 11.99], ["Ru", 11.61, 10.68, 11.77], ["Ru", 11.58, 2.18, 8.84], ["Ru", 8.24, 8.23, 2.43], ["Ru", 11.92, 10.62, 6.33], ["Ru", 8.79, 0.34, 5.96], ["Ru", 4.14, 10.45, 4.07], ["Ru", 7.87, 3.83, 1.91], ["Ru", 0.16, 8.42, 7.81], ["Ru", 9.51, 10.7, 10.25], ["Ru", 0.25, 4.27, 1.71], ["Ru", 10.25, 0.45, 3.7], ["Ru", 2.82, 6.17, 4.41], ["Ru", 7.19, 4.61, 4.21], ["Ru", 2.81, 4.46, 1.36], ["Ru", 5.4, 1.7, 11.02], ["Ru", 11.2, 0.96, 1.25], ["Ru", 5.47, 8.65, 2.5], ["Ru", 1.28, 8.99, 1.07], ["Ru", 2.22, 3.13, 3.35], ["Ru", 4.93, 11.83, 6.18], ["Ru", 6.87, 9.42, 4.43], ["Ru", 0.67, 1.08, 3.51], ["Ru", 6.8, 6.24, 2.13], ["Ru", 8.51, 6.81, 4.79], ["Ru", 9.69, 9.46, 0.7], ["Ru", 7.87, 11.26, 8.21], ["Ru", 3.27, 0.5, 11.9], ["Ru", 2.34, 11.97, 5.37], ["Ru", 7.13, 11.72, 10.68], ["Ru", 0.99, 0.63, 10.5], ["Ru", 2.1, 10.41, 11.03], ["Ru", 11.18, 10.67, 2.38], ["Ru", 5.78, 0.78, 8.49], ["Ru", 2.02, 2.56, 9.04], ["Ru", 10.28, 8.35, 10.45], ["Ta", 0.78, 7.93, 10.52], ["Ta", 6.28, 2.28, 6.15], ["Ta", 5.0, 10.02, 10.85], ["Ta", 9.57, 2.99, 7.06], ["Ta", 6.73, 5.54, 6.83], ["Ta", 0.47, 4.71, 4.54], ["Ta", 1.35, 8.46, 5.29], ["Ta", 6.82, 4.09, 9.79], ["Ta", 2.46, 10.3, 7.78], ["Ta", 9.67, 5.92, 2.13], ["Ta", 9.96, 9.32, 4.53], ["Ta", 5.62, 4.23, 0.43], ["Ta", 3.5, 7.88, 0.12], ["Ta", 4.48, 8.8, 6.03], ["Ta", 6.26, 0.28, 1.28], ["Ta", 3.23, 0.49, 2.86], ["Ta", 3.68, 4.22, 6.68], ["Ta", 3.01, 5.25, 9.64], ["Ta", 5.24, 7.56, 8.63], ["Ta", 10.3, 1.14, 10.85], ["Ta", 8.65, 6.85, 8.91]]}, "notes_on_the_results": {"doubts": ["Its elements have begun to part, on the scale of the whole cell, so the value may depend on the cell's size."]}, "run_times": ["melting and quenching, on the learned potential PET-MAD-XS, 3 runs (140 atoms): 700 to 717 s each on 4 vCPUs (Intel Xeon).", "relaxations with the learned potential PET-MAD, and not DFT, 3 runs (140 atoms): 20 to 35 s each on 4 vCPUs (AMD EPYC, Intel Xeon).", "PBEsol relaxation, in VASP, 9 runs (140 atoms): 420 to 4,124 s each on 32 vCPUs (AMD EPYC, Intel Xeon).", "r²SCAN single point with optical matrix elements, in VASP, 3 runs (140 atoms): 870 to 1,893 s each on 32 vCPUs (AMD EPYC, Intel Xeon).", "PBEsol single point with optical matrix elements, in VASP, 3 runs (140 atoms): 877 to 1,020 s each on 32 vCPUs (AMD EPYC, Intel Xeon).", "LDA single point with optical matrix elements, in VASP, 3 runs (140 atoms): 667 to 1,169 s each on 32 vCPUs (AMD EPYC)."]}